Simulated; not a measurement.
{"fragment": "AlI", "formula": "AlI", "face": "Cu(111)", "about": "Part of a network of reactions for the thermal atomic layer deposition of Cu on itself. The slab was cut from the crystal at rev-vdW-DF2's lattice (a = 3.608 Å), and is 6.2 Å thick, with its lowest 50% of atoms held. In rev-vdW-DF2's tests of this slab with Cl, CO and an adatom, a finer k-mesh than the energies' moved an energy of adsorption by up to 0.02 eV (1.4%), a wider cell (where the site was the same) by 0.03 eV (2.2%), and more held layers by 0.04 eV (3.0%), where the percentages are of those energies' mean size.", "method": "Plane-wave PAW DFT. rev-vdW-DF2 made the structures and vibrations, from starts that learned potentials proposed, and r²SCAN+rVV10, optB88-vdW and RPBE are single points on those structures. optB88-vdW is close kin to rev-vdW-DF2, so their agreement shows little, and RPBE has no dispersion, so it binds large fragments too weakly. A star marks what is adsorbed. Each fragment is alone in its cell on a clean face, where a film that grows is crowded and rough. Energies are electronic, with no zero-point energy unless they say so. The slab is Cu64, with its lowest 32 atoms held, in a cell of 0.90 nm² by 25 Å, with a dipole correction. Its k-mesh is 2×2 shifted for structures and 4×4 shifted for energies, which are extrapolated from a Gaussian smearing of 0.2 eV. Each energy had a search for lower electronic states. rev-vdW-DF2's also tested for a magnet, and the other methods have spin only where it found one. Free molecules and solids were relaxed in rev-vdW-DF2 too, in cells and meshes of their own, and each method has one cutoff for them and the slab. Atoms count as bonded within 1.22 times the sum of their covalent radii plus 0.1 Å, and hollows of different stacking aren't told apart. Wavenumbers are with the slab held still, so by the reduced mass the stretch of a bond to one of its atoms is too low, by up to about half where that atom is much the lighter.", "search": "The learned potential PET-MAD relaxed 40 starts, which were made by docking it at random sites. It then tried 16 changes to the lowest. Another learned potential relaxed 48 more starts. DFT relaxed 5 of the proposed structures.", "known_errors": ["Against 9 binding energies of H, O and small molecules on Ru, Rh and Ir, derived from measurements, the mean absolute error was 0.33 eV (29% of the mean size) in rev-vdW-DF2, 0.49 (43%) in r²SCAN+rVV10, 0.33 (29%) in optB88-vdW and 0.29 (25%) in RPBE. In rev-vdW-DF2, all of them were too strong. RPBE's error is mostly that of NH₃ and two alkanes, which it binds too weakly or not at all. In rev-vdW-DF2, 7 differences between them of over 0.2 eV (0.61 on average) were 25% off, and 100% had the right sign. So rev-vdW-DF2 missed our pass mark (0.2 eV and 25%, with differences under 50% off and 85% right in sign). Trends between faces are barely tested. No measured case had a halogen, a precursor or a large ligand, or was on Mo or a compound.", "In all 26 whole reactions that were checked against tabulated enthalpies (of metal halides, carbonyls and RuO₄), all four methods put the way from the gaseous precursor to the film too far uphill, by a mean 1.6 to 1.9 eV a molecule (47% to 57% of the mean size). Their spread doesn't show this error, and how it's shared among the steps is unknown.", "A random 75 early fragments were searched again, about three times as hard and from another seed. In rev-vdW-DF2 that found a state over 0.1 eV lower (3% of a mean formation energy) in 6 of them, by at most 0.8 eV. The larger ones among them had had about 50 to 65 starts on PET-MAD, where later ones have 112."], "first_starts_that_became_something_else_on_PET-MAD": {"Al* + I*": 3}, "adsorption_energy_eV": {"reaction": "AlI(g) → AlI*", "rev-vdW-DF2": -2.22, "r²SCAN+rVV10": -2.72, "optB88-vdW": -2.18, "RPBE": -1.81, "range": "0.91 eV, 41% of their mean size (0.54 eV without RPBE)", "signs": "agree"}, "formation_energy_eV": {"reaction": "Al(solid) + HI(g) → AlI* + 0.5 H2(g)", "rev-vdW-DF2": -1.72, "r²SCAN+rVV10": -1.86, "optB88-vdW": -1.86, "RPBE": -1.4, "range": "0.46 eV, 27% of their mean size (0.14 eV without RPBE)", "signs": "agree"}, "desorption": {"about": "Whole, by detailed balance with an ideal gas, assuming that every collision sticks with no barrier, on 15 sites a nm². It may react sooner. The adsorbate's atoms vibrate harmonically on a rigid slab, with imaginary modes and those under 50 cm⁻¹ raised to that, which understates the entropy of what is loosely bound.", "°C": [200, 300, 400], "rev-vdW-DF2_zero_point_change_on_adsorbing_eV": 0.03, "free_energy_of_adsorption_at_10_Pa_eV": {"rev-vdW-DF2": [-1.0, -0.76, -0.52], "r²SCAN+rVV10": [-1.5, -1.26, -1.02], "optB88-vdW": [-0.97, -0.73, -0.49], "RPBE": [-0.59, -0.35, -0.11]}, "log10_rate_constant_per_s": {"rev-vdW-DF2": [-6.9, -2.9, -0.2], "r²SCAN+rVV10": [-12.2, -7.3, -3.9], "optB88-vdW": [-6.5, -2.6, 0.1], "RPBE": [-2.5, 0.7, 2.9], "range": [9.7, 8.0, 6.8], "range_without_RPBE": [5.7, 4.7, 4.0]}}, "in_rev-vdW-DF2": {"bonded": "Al to 3 Cu", "bonds_to_the_slab_Å": {"Al1–Cu(s)": [2.41, 2.41, 2.43]}, "own_bonds_Å": {"Al1–I2": 2.48}, "bader_charge_e": 0.79, "bader_charges_e": {"Al1": 1.47, "I2": -0.68}, "work_function_eV": {"clean": 5.02, "with_it": 5.05}, "d_band_centre_of_the_bonded_atoms_when_clean_eV": -2.44, "largest_move_of_a_slab_atom_Å": 0.04, "wavenumbers_cm-1": "17 17 94 113 120 431", "poses_and_their_eV_above_it_on_the_structures_mesh": [["Al to 3 Cu", 0.0], ["Al to 3 Cu; I to 3 Cu", 0.24], ["Al to 3 Cu; I to 2 Cu", 0.27]], "structure_Å": "Al1 0.00 0.00 1.89; I2 -0.01 0.01 4.37; Cu(s) -0.03 -1.49 -0.01; Cu(s) -1.32 0.76 0.00; Cu(s) 1.28 0.77 -0.01"}, "run_times": ["a search for a fragment's poses with the learned potential PET-MAD (66 atoms): 77 s on 16 vCPUs (AMD EPYC).", "relaxations with a learned potential, and not DFT (66 atoms): 5 s on one shared H100.", "rev-vdW-DF2 relaxation of a slab, 6 runs (64 to 66 atoms): 33 to 170 s each on 16 vCPUs (AMD EPYC, Intel Xeon).", "rev-vdW-DF2 single point on a slab, with a search for lower electronic states, 3 runs (64 to 66 atoms): 22 to 346 s each on 16 vCPUs (AMD EPYC).", "r²SCAN+rVV10 single point on a slab, with a search for lower electronic states, 2 runs (64 to 66 atoms): 210 to 284 s each on 16 vCPUs (AMD EPYC, Intel Xeon).", "optB88-vdW single point on a slab, with a search for lower electronic states, 2 runs (64 to 66 atoms): 73 to 214 s each on 16 vCPUs (Intel Xeon).", "RPBE single point on a slab, with a search for lower electronic states, 2 runs (64 to 66 atoms): 50 to 101 s each on 16 vCPUs (AMD EPYC, Intel Xeon).", "rev-vdW-DF2 force constants of an adsorbate by finite differences in the DFT code (66 atoms): 234 s on 16 vCPUs (AMD EPYC)."]}